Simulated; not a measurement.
{"formula": "Sc4Co2Ru", "space_group": "R-3m", "property": "relaxed structure and formation energy", "method": {"name": "r²SCAN", "program": "dft", "known_error": "On magnetic metals in our tests, it missed measured formation enthalpies by 0.08 eV per atom and volumes by 2% on average. Its competing phases and elements may have used any of our builds. Put on one zero, their energies agreed within 0.13 meV per atom in nine of ten, but about one magnetic run in fifty ended in another state."}, "notes": ["A learned potential took the relaxation's first steps, and DFT finished it. No distortion of lower symmetry was looked for, except any that an order of spins or orbitals brings, so the crystal may be unstable against one.", "The hull is built from a list of measured and predicted phases of these elements, in the same method. Most of those were relaxed by a learned potential and then loosely by DFT, which in a few left the potential's cell as it was.", "In our tests the cohesive energies of 22 transition metals missed by 0.4 eV per atom on average, and a compound carries its elements' errors in proportion.", "The states at the Fermi level are averaged over about 0.1 eV.", "A label such as Sc1 counts that element's sites, in the structure's order.", "The formation energy is relative to hcp Sc (ferromagnetic in r²SCAN, unlike the real metal; the moments lower that metal by about 40 meV per Sc atom), ferromagnetic fcc Co (lower in r²SCAN than its usual form) and hcp Ru.", "Our list of phases has no other structure of this formula, so none was compared.", "r²SCAN puts the magnetic metals Cr, Fe and Co too low in energy beside many of their compounds, so one that has been made can seem unstable, most of all where that element is among its competing phases. In our tests, the formation energies of CoSb, Co₂P, Zr₂Co, HfCo₂, FeGe, FeSi and Cr₃Si lay about 0.1 to 0.2 eV per atom above measured ones, but those of Pt's alloys with Cr or Fe (CrPt₃, FePt, FePt₃ and Fe₃Pt) lay about as far below."], "caution": "Some of these results are doubtful; see the notes after them.", "values": {"formation_energy_eV_per_atom": -0.217, "energy_above_hull_meV_per_atom": 169, "cohesive_energy_eV_per_atom": 4.77, "band_gap_eV": 0.0, "states_at_fermi_level_per_eV_per_atom": 0.78, "unenhanced_sommerfeld_coefficient_mJ_per_K2_per_mol_of_atoms": 1.84, "density_g_per_cm3": 5.42, "volume_Å3_per_atom": 17.46, "magnetic_order": "antiferromagnetic", "kind_of_order_is_decided_in_this_method": false, "net_moment_μB_per_formula_unit": 0.0, "dimensions_of_bonding": 3, "is_polar": false, "nearest_neighbours_Å": {"Sc–Co": 2.66, "Sc–Ru": 2.69}, "neighbours": {"Sc1": "1 Ru at 2.69 Å, 4 Co (1 at 2.70 and 3 at 2.76 Å) and 6 Sc (3 at 3.09 and 3 at 3.10 Å)", "Sc2": "4 Co (1 at 2.66 and 3 at 2.68 Å), 3 Ru at 2.75 Å and 6 Sc (3 at 3.10 and 3 at 3.21 Å)", "Co": "8 Sc at 2.66 to 2.76 Å and 3 Ru at 3.09 Å", "Ru": "8 Sc (2 at 2.69 and 6 at 2.75 Å) and 6 Co at 3.09 Å"}, "lowest_mixture_of_other_formulas": [{"formula": "ScCo", "space_group": "Pm-3m", "share_of_atoms": 0.571, "formation_energy_eV_per_atom": -0.295, "structure_is_from": "the Materials Project"}, {"formula": "Sc2Ru", "space_group": "I4/mmm", "share_of_atoms": 0.429, "formation_energy_eV_per_atom": -0.506, "structure_is_from": "OQMD"}], "energy_above_that_mixture_meV_per_atom": 169}, "structure": {"cell": {"a": 4.462, "c": 21.262}, "sites": [["Sc", "6c", 0, 0, 0.1263], ["Sc", "6c", 0, 0, 0.3782], ["Co", "6c", 0, 0, 0.2532], ["Ru", "3a", 0, 0, 0]], "relaxed_in": "r²SCAN", "before_relaxation": {"source": "a calculated one from the Alexandria database", "space_group": "R-3m", "cell": {"a": 4.476, "c": 21.266}, "sites": [["Sc", "6c", 0, 0, 0.1269], ["Sc", "6c", 0, 0, 0.3783], ["Co", "6c", 0, 0, 0.2527], ["Ru", "3a", 0, 0, 0]]}}, "notes_on_the_results": {"notes": ["The magnetic order is undecided, since the lowest states are too close to rank with confidence. Only some starts reach its moments, and DFT often gives such a metal moments that the real one lacks, so this one's may not be real."]}, "run_times": {"relaxation_and_ground_state": ["The learned potential PET-OMat, first guess at the structure, which DFT may not use (7 atoms): 10 s on 4 vCPUs (AMD EPYC).", "r²SCAN single point, 10 runs (7 atoms): from 9 s (392 k-points, light settings) to 35 s (392 k-points, spin-polarised, light settings) on 4 vCPUs, summing to 3.2 min.", "r²SCAN single point, 4 runs (14 atoms, spin-polarised): from 10 s (196 k-points, light settings) to 27 s (432 k-points) on 16 vCPUs, summing to 60 s.", "r²SCAN relaxation, 2 runs (7 atoms, 338 k-points): 17 s (6 steps) and 21 s (5 steps) on 4 vCPUs.", "r²SCAN relaxation (14 atoms, 432 k-points, spin-polarised, 6 steps): 40 s on 16 vCPUs (AMD EPYC).", "r²SCAN single point with band energies (14 atoms, 432 k-points, bands at 111 k-points, spin-polarised): 73 s on 16 vCPUs (Intel Xeon).", "Together these used 62 vCPU-minutes."]}}